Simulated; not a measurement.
{"formula": "Sn0.619Pt0.381Se2", "space_group": "P-3m1", "property": "random alloy", "of": {"alloy": "Sn1-xPtxSe2", "x": 0.381}, "method": {"name": "r²SCAN+rVV10 on a special quasirandom cell of 63 atoms, at 0 K and without the entropy of mixing; the gap is HSE06's without spin–orbit coupling, from that cell's highest filled level to its lowest empty one", "program": "The DFT code, and icet 4.0 for the arrangement", "known_error": "In our tests on nine compounds of Pd, Pt or Ir without moments, none an oxide, fluoride or chloride, HSE06 missed the measured gap by 0.3 eV on average, either way."}, "notes": ["The gap is that of one small arrangement, whose outermost levels may lie on a few atoms, so it can differ in a larger cell.", "Spin–orbit coupling is left out, which may narrow the gap.", "The distances are means over each shared site's 6 nearest atoms.", "The formation energy is relative to fcc Pt, grey Sn and trigonal Se."], "caution": "Some of these results are doubtful; see the notes after them.", "structure": {"cell": {"a": 3.773, "c": 6.031}, "sites": [[{"Sn": 0.619, "Pt": 0.381}, "1a", 0, 0, 0], ["Se", "2d", "1/3", "2/3", 0.2446]], "relaxed_in": "r²SCAN+rVV10", "starting_structure": "one between the relaxed SnSe2 and PtSe2, both begun in the structure of SnSe2, which is a measured one from the Crystallography Open Database"}, "values": {"band_gap_eV": 1.34, "mixing_energy_meV_per_atom": -17.4, "interaction_parameter_eV_per_shared_site": -0.222, "formation_energy_eV_per_atom": -0.461, "net_spin_moment_μB_per_atom": 0.0, "density_g_per_cm3": 6.83, "volume_Å3_per_atom": 24.78, "volume_above_vegards_law_percent": 1.9, "mean_nearest_neighbour_distances_Å": {"Sn–Se": 2.7, "Pt–Se": 2.52}}, "ground_state": {"method": "r²SCAN+rVV10", "program": "dft", "energy_above_hull_meV_per_atom": 4}, "notes_on_the_results": {"notes": ["Among measured and predicted phases the hull is of PtSnSe4 (P-1) and SnSe2 (P-3m1), and lies 21 meV per atom below the end members in this structure, from which the mixing energy is taken.", "Neither end member was found to have moments, and the cell was started with parallel spins on Pt. Another cell, which was started without spin, gave a mixing energy of −17.4 meV per atom, at x = 0.381. No other start was tried, so a lower state may exist.", "The cell ended with next to no moment.", "The structure is the supercell's average, in SnSe2's symmetry, and the atoms lie up to 0.21 Å from its sites. A learned potential took the relaxation's first steps, and DFT finished it."]}, "run_times": {"this_property": ["r²SCAN+rVV10 single point, 2 runs (3 atoms): 3 s (196 k-points) and 4 s (144 k-points, spin-polarised) on 4 vCPUs.", "r²SCAN+rVV10 relaxation, 2 runs (3 atoms): 6 s (144 k-points, 6 steps) and 9 s (576 k-points, 4 steps) on 4 vCPUs.", "r²SCAN+rVV10 single point with band energies, 3 runs (3 atoms, 320 k-points): from 4 s (bands at 36 k-points) to 5 s (bands at 62 k-points) on 4 vCPUs, summing to 14 s.", "r²SCAN+rVV10+SOC single point with band energies (3 atoms, 196 k-points, bands at 13 k-points): 6 s on 4 vCPUs (Intel Xeon 6975P-C).", "The learned potential PET-MAD, first guess at the structure, which DFT may not use (3 atoms): 13 s on 4 vCPUs (AMD EPYC).", "r²SCAN+rVV10 single point, 5 runs (3 atoms): from 6 s (144 k-points, spin-polarised) to 8 s (700 k-points, spin-polarised, light settings) on 4 vCPUs (AMD EPYC), summing to 33 s.", "r²SCAN+rVV10 single point, 2 runs (63 atoms, 80 k-points): 4.0 to 4.1 min each on 16 vCPUs (AMD EPYC).", "r²SCAN+rVV10 relaxation, 4 runs (3 atoms): from 8 s (245 k-points, 6 steps) to 14 s (700 k-points, 8 steps) on 4 vCPUs (AMD EPYC), summing to 43 s.", "r²SCAN+rVV10 relaxation, 4 runs: from 14 s (3 atoms, 3,888 k-points, 6 steps) to 10 min (63 atoms, 36 k-points, spin-polarised, 8 steps) on 16 vCPUs (AMD EPYC), summing to 26 min.", "r²SCAN+rVV10 single point with band energies, 2 runs (3 atoms, 864 k-points): 7 s (bands at 14 k-points) and 12 s (bands at 389 k-points) on 4 vCPUs (AMD EPYC).", "r²SCAN+rVV10 single point with band energies, 4 runs: from 10 s (3 atoms, 864 k-points, bands at 1,251 k-points) to 5.0 min (63 atoms, 18 k-points, bands at 69 k-points) on 16 vCPUs (AMD EPYC), summing to 12 min.", "The learned potential PET-OMat, relaxations of the shaken end members, with the choice of their supercell (63 atoms): 53 s on 4 vCPUs (AMD EPYC).", "icet and the learned potential PET-OMat, search for a special quasirandom structure, and its relaxation to start DFT from (63 atoms): 57 s on 4 vCPUs (AMD EPYC).", "HSE06 single point with band energies (63 atoms, 4 k-points, bands at 3 k-points): 3.1 min on 32 vCPUs (AMD EPYC).", "HSE06 single point (63 atoms, 4 k-points): 92 s on 32 vCPUs (AMD EPYC).", "Together these used 15 vCPU-hours.", "Of these, the runs added for a random alloy's supercell (methods run: r²SCAN+rVV10, a learned potential, HSE06) used 15 vCPU-hours.", "A calculation may also rest on runs that weren't added for it.", "Its runs, timed or not, include those on its pure end members."]}}